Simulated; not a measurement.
{"formula": "V12FeSn3", "space_group": "Pmmm", "property": "electric field gradients and quadrupole couplings", "method": {"name": "r²SCAN", "program": "dft", "known_error": "In our tests on 74 crystals, none a known magnet or with a U, 83 quadrupole couplings lay typically 10% from the measured ones, but small ones can be far off, and in four salts with nearly degenerate d orbitals Fe's Mössbauer splittings were mostly 1.6 to 3 times too large."}, "notes": ["The gradients are for atoms at rest. Vzz is the tensor's principal value of largest size. A coupling is the size of eQVzz/h, for the isotope's tabulated quadrupole moment Q (Stone, IAEA, INDC(NDS)-0833, 2021). A site's number counts its element's sites in the structure's order.", "Spin–orbit coupling is left out, which can move the gradients at and beside Sn. In our tests it moved some heavy elements' by next to nothing, and Bi's in Bi₂Se₃ by over half.", "The gradients are those of the magnetic state, whose order, uneven filling of the orbitals or slight distortion can give a site a gradient or an asymmetry that the structure's symmetry forbids. Where it makes a site's atoms differ, the largest is given. An NQR line leaves out the hyperfine field of that order, which would split it.", "The remaining notes are on the crystal's structure and ground state.", "r²SCAN puts the magnetic metals Cr, Fe and Co too low in energy beside many of their compounds, so one that has been made can seem unstable, most of all where that element is among its competing phases.", "r²SCAN can give a metal moments that are too large, or that the real one lacks, and can choose the wrong order."], "caution": "Some of these results are doubtful; see the notes after them.", "values": {"sites": {"V1": {"Vzz_1e21_V_per_m2": -1.51, "asymmetry": 0.04, "Vzz_axis": "along a", "isotope": "51V", "quadrupole_coupling_size_MHz": 1.89, "highest_NQR_line_MHz": 0.406}, "V2": {"Vzz_1e21_V_per_m2": -0.89, "asymmetry": 0.06, "Vzz_axis": "along a", "isotope": "51V", "quadrupole_coupling_size_MHz": 1.11, "highest_NQR_line_MHz": 0.239}, "V3": {"Vzz_1e21_V_per_m2": 3.98, "asymmetry": 0.94, "Vzz_axis": "along c (towards a neighbouring V)", "isotope": "51V", "quadrupole_coupling_size_MHz": 5.0, "highest_NQR_line_MHz": 0.971}, "V4": {"Vzz_1e21_V_per_m2": -0.97, "asymmetry": 0.27, "Vzz_axis": "along c (towards a neighbouring V)", "isotope": "51V", "quadrupole_coupling_size_MHz": 1.22, "highest_NQR_line_MHz": 0.26}, "V5": {"Vzz_1e21_V_per_m2": -1.13, "asymmetry": 0.28, "Vzz_axis": "at 85° to its shortest bond (to V)", "isotope": "51V", "quadrupole_coupling_size_MHz": 1.42, "highest_NQR_line_MHz": 0.302}, "Fe": {"Vzz_1e21_V_per_m2": -0.8, "asymmetry": 0.87}, "Sn1": {"Vzz_1e21_V_per_m2": 4.07, "asymmetry": 0.05}, "Sn2": {"Vzz_1e21_V_per_m2": -0.8, "asymmetry": 0.85}}}, "structure": {"cell": {"a": 4.879, "b": 4.862, "c": 9.743}, "sites": [["V", "2m", 0, 0.2641, 0], ["V", "2n", 0, 0.2454, 0.5], ["V", "2s", 0.5, 0, 0.113], ["V", "2s", 0.5, 0, 0.3688], ["V", "4x", 0.2614, 0.5, 0.2377], ["Fe", "1f", 0.5, 0.5, 0], ["Sn", "1h", 0.5, 0.5, 0.5], ["Sn", "2q", 0, 0, 0.2485]], "relaxed_in": "r²SCAN", "starting_structure": "a guess, made by putting other elements into a known structure and scaling its cell"}, "ground_state": {"method": "r²SCAN", "program": "dft", "energy_above_hull_meV_per_atom": 61, "magnetic_order": "ferrimagnetic", "kind_of_order_is_decided_in_this_method": false}, "notes_on_the_results": {"notes": ["By Löwdin's projections, V1's d orbitals hold 4.02 electrons, and dxy + dx²−y² − (dxz + dyz)/2 − dz² is +0.14, with z along the axis of Vzz; V3's d orbitals hold 4.07 electrons, and dxy + dx²−y² − (dxz + dyz)/2 − dz² is −0.28, with z along the axis of Vzz; V5's d orbitals hold 4.04 electrons, and dxy + dx²−y² − (dxz + dyz)/2 − dz² is +0.08, with z along the axis of Vzz. These counts move charge from anions to cations, so they compare only between sites with like neighbours, and to about 0.03 electron. A positive imbalance makes Vzz more positive, but uneven p orbitals, which aren't counted, often outweigh it.", "At Fe, Sn1 and Sn2, a coarser mesh of k-points may change the gradient by up to a quarter, or by 0.04 × 10²¹ V/m² where it is small.", "Where the asymmetry is near 1, Vzz's sign and axis say little.", "The remaining notes are on the crystal's structure and ground state.", "The magnetic order is undecided, since the lowest states are too close to rank with confidence."]}, "run_times": {"this_property": ["r²SCAN single point with electric field gradients, 2 runs (16 atoms, spin-polarised): 57 s (392 k-points) and 1.8 min (800 k-points) on 16 vCPUs (AMD EPYC).", "r²SCAN single point (16 atoms, 392 k-points, spin-polarised): 2.3 min on 16 vCPUs (Intel Xeon).", "Together these used 80 vCPU-minutes."]}}